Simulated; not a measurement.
{"fragment": "cyclo[CCCHCH(O)CHCH]", "formula": "C6H4O", "face": "Mo(110)", "about": "Part of a network of reactions for the thermal atomic layer deposition of Mo on itself. The slab was cut from the crystal at rev-vdW-DF2's lattice (a = 3.149 Å), and is 6.7 Å thick, with its lowest 50% of atoms held. In rev-vdW-DF2's tests of this slab with Cl, CO and an adatom, a finer k-mesh than the energies' moved an energy of adsorption by up to 0.03 eV (1.5%), a wider cell (where the site was the same) by 0.02 eV (0.8%), and more held layers by 0.02 eV (0.9%), where the percentages are of those energies' mean size. ", "method": "Plane-wave PAW DFT. rev-vdW-DF2 made the structures and vibrations, from starts that learned potentials proposed, and r²SCAN+rVV10, optB88-vdW and RPBE are single points on those structures. optB88-vdW is close kin to rev-vdW-DF2, so their agreement shows little, and RPBE has no dispersion, so it binds large fragments too weakly. A star marks what is adsorbed. Each fragment is alone in its cell on a clean face, where a film that grows is crowded and rough. Energies are electronic, with no zero-point energy unless they say so. The slab is Mo64, with its lowest 32 atoms held, in a cell of 1.12 nm² by 25 Å, with a dipole correction. Its k-mesh is 2×2 shifted for structures and 3×3 for energies, which are extrapolated from a Gaussian smearing of 0.2 eV. Each energy had a search for lower electronic states. rev-vdW-DF2's also tested for a magnet, and the other methods have spin only where it found one. Free molecules and solids were relaxed in rev-vdW-DF2 too, in cells and meshes of their own, and each method has one cutoff for them and the slab. Atoms count as bonded within 1.22 times the sum of their covalent radii plus 0.1 Å, and hollows of different stacking aren't told apart. Wavenumbers are with the slab held still, so by the reduced mass the stretch of a bond to one of its atoms is too low, by up to about half where that atom is much the lighter.", "search": "The learned potential PET-MAD relaxed 112 starts, which were made by docking it at random sites. It then tried 96 changes to the lowest. Another learned potential relaxed 144 more starts. DFT relaxed 5 of the proposed structures.", "known_errors": ["Against 9 binding energies of H, O and small molecules on Ru, Rh and Ir, derived from measurements, the mean absolute error was 0.33 eV (29% of the mean size) in rev-vdW-DF2, 0.49 (43%) in r²SCAN+rVV10, 0.33 (29%) in optB88-vdW and 0.29 (25%) in RPBE. In rev-vdW-DF2, all of them were too strong. RPBE's error is mostly that of NH₃ and two alkanes, which it binds too weakly or not at all. In rev-vdW-DF2, 7 differences between them of over 0.2 eV (0.61 on average) were 25% off, and 100% had the right sign. So rev-vdW-DF2 missed our pass mark (0.2 eV and 25%, with differences under 50% off and 85% right in sign). Trends between faces are barely tested. No measured case had a halogen, a precursor or a large ligand, or was on Mo or a compound.", "A random 75 early fragments were searched again, about three times as hard and from another seed. In rev-vdW-DF2 that found a state over 0.1 eV lower (3% of a mean formation energy) in 6 of them, by at most 0.8 eV. The larger ones among them had had about 50 to 65 starts on PET-MAD, where later ones have 112."], "first_starts_that_became_something_else_on_PET-MAD": {"cyclo[C(O)CHCCCHCH]* + H*": 24, "cyclo[CCCHCHCHCH]* + O*": 16, "[C]1[C][CH][CH]2[O][CH]2[CH]1*": 1, "[C]1[C]2[CH][CH]2[CH]2[O][CH]12*": 1, "others": 6}, "formation_energy_eV": {"reaction": "H2O(g) + 6 CH4(g) → cyclo[CCCHCH(O)CHCH]* + 11 H2(g)", "rev-vdW-DF2": 4.78, "r²SCAN+rVV10": 5.5, "optB88-vdW": 4.85, "RPBE": 7.31, "range": "2.53 eV, 45% of their mean size (0.72 eV without RPBE)", "signs": "agree"}, "in_rev-vdW-DF2": {"bonded": "O to 2 Mo; C to 1 Mo (×3); C to 3 Mo (×2)", "bonds_to_the_slab_Å": {"O1–Mo(s)": [2.07, 2.16], "C4–Mo(s)": [2.23], "C6–Mo(s)": [2.11, 2.19, 2.5], "C7–Mo(s)": [2.17, 2.26, 2.55], "C8–Mo(s)": [2.24], "C10–Mo(s)": [2.35]}, "own_bonds_Å": {"O1–C2": 1.51, "C2–C4": 1.5, "C4–C6": 1.45, "C6–C7": 1.46, "C7–C8": 1.46, "C2–C10": 1.53, "C8–C10": 1.46}, "bader_charge_e": -2.13, "bader_charges_e": {"O1": -1.03, "C2": 0.4, "C4": -0.18, "C6": -0.58, "C7": -0.47, "C8": -0.14, "C10": -0.24}, "work_function_eV": {"clean": 4.84, "with_it": 4.43}, "d_band_centre_of_the_bonded_atoms_when_clean_eV": -0.21, "largest_move_of_a_slab_atom_Å": 0.19, "wavenumbers_cm-1": "142 184 202 284 321 372 407 458 476 502 547 615 622 666 784 792 827 837 879 924 972 1067 1101 1184 1206 1228 1276 1295 1312 2921 2998 3037 3039", "poses_and_their_eV_above_it_on_the_structures_mesh": [["O to 2 Mo; C to 1 Mo (×3); C to 3 Mo (×2)", 0.0], ["O to 2 Mo; C to 1 Mo; C to 3 Mo (×2)", 0.27], ["O to 2 Mo; C to 1 Mo (×2); C to 3 Mo (×2); C to 2 Mo", 0.6]], "structure_Å": "O1 0.00 0.00 1.72; C2 -1.26 0.04 2.54; H3 -0.89 -0.05 3.58; C4 -2.18 -1.08 2.15; H5 -2.21 -1.97 2.79; C6 -3.40 -0.68 1.47; C7 -4.18 0.55 1.63; C8 -3.37 1.58 2.27; H9 -3.81 2.50 2.68; C10 -1.92 1.38 2.27; H11 -1.36 2.23 2.68; Mo(s) 0.69 -1.31 0.14; Mo(s) -0.21 1.30 0.12; Mo(s) -2.03 -1.47 -0.03; Mo(s) -4.82 -1.35 0.06; Mo(s) -2.85 1.34 0.11; Mo(s) -5.68 1.22 0.08"}, "doubts": ["Some of these results are doubtful; see the notes after them."], "notes_on_the_results": {"doubts": ["In DFT 1 of its 5 starts didn't stay whole, and the lowest of those became cyclo[CCCHCHCHCH]* + O*, so this minimum may be a high and short-lived one, whose energy is no guide to how strongly the face binds it."]}, "run_times": ["a search for a fragment's poses with the learned potential PET-MAD (75 atoms): 420 s on 16 vCPUs (AMD EPYC).", "relaxations with a learned potential, and not DFT (75 atoms): 24 s on one shared H100.", "rev-vdW-DF2 relaxation of a slab, 6 runs (64 to 75 atoms): 29 to 279 s each on 16 vCPUs (AMD EPYC).", "rev-vdW-DF2 single point on a slab, with a search for lower electronic states, 3 runs (64 to 75 atoms): 20 to 293 s each on 16 vCPUs (AMD EPYC).", "r²SCAN+rVV10 single point on a slab, with a search for lower electronic states, 2 runs (64 to 75 atoms): 166 to 186 s each on 16 vCPUs (AMD EPYC).", "optB88-vdW single point on a slab, with a search for lower electronic states, 2 runs (64 to 75 atoms): 41 to 60 s each on 16 vCPUs (AMD EPYC).", "RPBE single point on a slab, with a search for lower electronic states, 2 runs (64 to 75 atoms): 45 to 55 s each on 16 vCPUs (AMD EPYC).", "rev-vdW-DF2 force constants of an adsorbate by finite differences in the DFT code, 2 runs (75 atoms): 548 to 854 s each on 16 vCPUs (AMD EPYC)."]}